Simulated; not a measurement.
{"formula": "Na3SeF", "space_group": "Pm-3m", "property": "effective masses", "method": {"name": "r²SCAN without spin–orbit coupling or phonons, as the bare bands' conductivity masses, averaged over each edge's carriers at 300 K", "program": "The DFT code and BoltzTraP2 26.3.1", "known_error": "In our tests against HSE06 with spin–orbit coupling, r²SCAN's mean masses were 8% off for the electrons of 12 semiconductors and 13% off for the holes of nine, which were mostly too light."}, "notes": ["The distance to the next band is the least at one k-point, among the states within 0.1 eV of the edge.", "The remaining notes are on the crystal's structure and ground state.", "The gap in r²SCAN is typically 20 to 30% too narrow, by our tests."], "structure": {"cell": {"a": 4.478}, "sites": [["Na", "3c", 0, 0.5, 0.5], ["Se", "1a", 0, 0, 0], ["F", "1b", 0.5, 0.5, 0.5]], "relaxed_in": "r²SCAN", "starting_structure": "a calculated one from the Alexandria database"}, "values": {"electron_mass_mₑ": 0.3, "electron_density_of_states_mass_mₑ": 0.29, "effective_density_of_conduction_states_at_300_K_per_cm3": 3.9e+18, "conduction_bottom_at": "Γ", "distance_to_the_next_conduction_band_eV": 2.7, "hole_mass_mₑ": 1.2, "hole_density_of_states_mass_mₑ": 5.3, "effective_density_of_valence_states_at_300_K_per_cm3": 3.1e+20, "valence_top_at": "M", "distance_to_the_next_valence_band_eV": 0.53}, "ground_state": {"method": "r²SCAN", "program": "dft", "energy_above_hull_meV_per_atom": 17, "magnetic_order": "none"}, "run_times": {"this_property": ["r²SCAN single point with band energies, 6 runs (5 atoms, 5×5×5 k-mesh): from 4 s (bands at 13 k-points) to 10 s (bands at 320 k-points) on 4 vCPUs (Intel Xeon), summing to 45 s.", "BoltzTraP2, band interpolation and Boltzmann transport (5 atoms, 4 bands, 423 irreducible k-points): 32 s on 4 vCPUs (AMD EPYC).", "Together these used 5.1 vCPU-minutes."]}}